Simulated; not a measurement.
{"formula": "CaRh4Bi12", "space_group": "Im-3", "property": "orbital make-up of the electronic states", "method": {"name": "r²SCAN+rVV10, with Löwdin's projections of the states", "program": "our DFT code", "known_error": "In our tests on 61 crystals, our DFT code and VASP agreed within 0.05 eV on a centre and 1 point on a share nine times in ten, but another choice of orbitals often changes a share by 10 to 60% of itself, and typically moves a centre by 0.1 eV, or by 0.3 for an early metal's d and 0.7 for a metal's p."}, "notes": ["Our DFT code projects the states on free atoms' orbitals, made orthogonal by Löwdin's method, and our own script averages over energy, so counts and shares are approximate.", "A shell's centre is the mean energy of the middle 80% of its filled states, over all its element's atoms, and its marks are the means around their 10% and 90% points. Its count includes its share of the bonds, so a formally empty shell has one too.", "Energies are from the Fermi level, and states are counted down to −12 eV, or −17 for Bi 6s and Bi 6p. A shell may have gaps between its marks, so its centre is a mean and needn't be a level. Weight in a distant band can pull a mark far out, and the centre too.", "Densities of states are of both spins, and are converged to about 5%, except beside narrow peaks and in dips. Those at the Fermi level are averaged over about 0.1 eV, so beside a steep edge they take in its tail.", "The rest of the states lies in shells that aren't named, such as most elements' outer s, or in no orbital, as between the atoms. Most metals' empty p shells aren't projected on, so their neighbours' counts and shares take in part of that weight.", "The empty d shell of Ca is projected on for the shares, and not for the counts.", "The d shell of Ca is wide enough to take in part of the neighbours' states, so its weight at the Fermi level can be too high.", "These states are calculated without spin–orbit coupling, which would split Bi 6p."], "values": {"filled_shells": {"Rh 4d": {"electrons_per_atom": 8.4, "centre_eV": -2.79, "lower_mark_eV": -4.4, "upper_mark_eV": -1.5}, "Bi 6s": {"electrons_per_atom": 1.8, "centre_eV": -11.17, "lower_mark_eV": -12.7, "upper_mark_eV": -7.2}, "Bi 6p": {"electrons_per_atom": 3.2, "centre_eV": -3.06, "lower_mark_eV": -6.2, "upper_mark_eV": -1.0}}, "states_at_the_fermi_level_per_eV_per_atom": 0.4, "mean_states_per_eV_per_atom_in_ranges_from_the_fermi_level": {"−1.5 to 0 eV": 0.49, "−0.3 to 0 eV": 0.36, "0 to 0.3 eV": 0.43, "0 to 1.5 eV": 0.47}, "shares_at_the_fermi_level_percent": {"Bi 6p": 47, "Rh 4d": 32, "Bi 6s": 11, "Ca 3d": 2, "the rest": 7}, "states_at_the_fermi_level_per_eV_per_atom_of_its_element": {"Ca 3d": 0.16, "Rh 4d": 0.55, "Bi 6s": 0.063, "Bi 6p": 0.27}}, "structure": {"cell": {"a": 9.72}, "sites": [["Ca", "2a", 0, 0, 0], ["Rh", "8c", 0.25, 0.25, 0.25], ["Bi", "24g", 0, 0.1585, 0.3346]], "relaxed_in": "r²SCAN+rVV10", "starting_structure": "a calculated one from the Alexandria database"}, "ground_state": {"method": "r²SCAN+rVV10", "program": "our DFT code", "energy_above_hull_meV_per_atom": 12, "magnetic_order": "none"}, "notes_on_the_results": {"notes": ["Within 1.5 eV of the Fermi level the density of states, per eV and atom and averaged over about 0.1 eV, is highest (0.90) at the lower end of that range. Within 1.5 eV of the Fermi level it is lowest (0.052) at −0.45 eV."]}, "run_times": {"this_property": ["Our DFT code, r²SCAN+rVV10 single point with density of states, 2 runs (17 atoms, 5×5×5 k-mesh, 10×10×10 k-mesh for the density of states): 31 to 44 s each on 16 vCPUs.", "Of these, the runs added for the analysis of the shells (methods run: r²SCAN+rVV10) used 12 vCPU-minutes.", "Of these, the runs added for the analysis of the Fermi level (methods run: r²SCAN+rVV10) used 8.3 vCPU-minutes.", "A calculation may also rest on runs that weren't added for it."]}}